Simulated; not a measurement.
{"formula": "La11Ru3C18", "space_group": "R-3", "property": "electric field gradients and quadrupole couplings", "method": {"name": "r²SCAN", "program": "dft", "known_error": "In our tests on 74 crystals, 83 quadrupole couplings of various elements lay typically 10% from the measured ones, and within 25% four times in five, though small ones can be far off."}, "notes": ["The gradients are for atoms at rest. Vzz is the tensor's principal value of largest size. A coupling is the size of eQVzz/h, for the isotope's tabulated quadrupole moment Q (Stone, IAEA, INDC(NDS)-0833, 2021). A site's number counts its element's sites in the structure's order."], "caution": "Some of these results are doubtful; see the notes after them.", "values": {"sites": {"La1": {"Vzz_1e21_V_per_m2": 7.57, "asymmetry": 0.0, "Vzz_axis": "along c", "isotope": "139La", "quadrupole_coupling_size_MHz": 37.7, "highest_NQR_line_MHz": 8.08}, "La2": {"Vzz_1e21_V_per_m2": 5.97, "asymmetry": 0.0, "Vzz_axis": "along c", "isotope": "139La", "quadrupole_coupling_size_MHz": 29.7, "highest_NQR_line_MHz": 6.37}, "La3": {"Vzz_1e21_V_per_m2": 14.5, "asymmetry": 0.08, "Vzz_axis": "at 63° to its shortest bond (to C)", "isotope": "139La", "quadrupole_coupling_size_MHz": 72.5, "highest_NQR_line_MHz": 15.5}, "La4": {"Vzz_1e21_V_per_m2": 13.1, "asymmetry": 0.26, "Vzz_axis": "at 78° to its shortest bond (to C)", "isotope": "139La", "quadrupole_coupling_size_MHz": 65.3, "highest_NQR_line_MHz": 13.9}, "La5": {"Vzz_1e21_V_per_m2": -6.61, "asymmetry": 0.94, "Vzz_axis": "at 12° to its shortest bond (to C)", "isotope": "139La", "quadrupole_coupling_size_MHz": 32.9, "highest_NQR_line_MHz": 6.38}, "Ru": {"Vzz_1e21_V_per_m2": 14.7, "asymmetry": 0.26, "isotope": "101Ru", "quadrupole_coupling_size_MHz": 163, "highest_NQR_line_MHz": 48.3}, "C1": {"Vzz_1e21_V_per_m2": -4.4, "asymmetry": 0.18}, "C2": {"Vzz_1e21_V_per_m2": -4.39, "asymmetry": 0.13}, "C3": {"Vzz_1e21_V_per_m2": -4.29, "asymmetry": 0.2}, "C4": {"Vzz_1e21_V_per_m2": -3.37, "asymmetry": 0.34}, "C5": {"Vzz_1e21_V_per_m2": -3.52, "asymmetry": 0.57}, "C6": {"Vzz_1e21_V_per_m2": -3.7, "asymmetry": 0.6}}}, "structure": {"cell": {"a": 15.537, "c": 16.045}, "sites": [["La", "6c", 0, 0, 0.1408], ["La", "6c", 0, 0, 0.3547], ["La", "18f", 0.0866, 0.2364, 0.4194], ["La", "18f", 0.0922, 0.5184, 0.7466], ["La", "18f", 0.0885, 0.2387, 0.7509], ["Ru", "18f", 0.006, 0.3413, 0.9172], ["C", "18f", 0.0474, 0.2461, 0.5849], ["C", "18f", 0.051, 0.2358, 0.2491], ["C", "18f", 0.0538, 0.2503, 0.9165], ["C", "18f", 0.0622, 0.1561, 0.2479], ["C", "18f", 0.0828, 0.1834, 0.9168], ["C", "18f", 0.0805, 0.1828, 0.5852]], "relaxed_in": "r²SCAN", "starting_structure": "a guess, made by putting other elements into another crystal's structure, and relaxing or resizing it with learned potentials"}, "ground_state": {"method": "r²SCAN", "program": "dft", "energy_above_hull_meV_per_atom": 0, "magnetic_order": "none"}, "notes_on_the_results": {"notes": ["At Ru, C1, C2, C3, C4, C5 and C6, a coarser mesh of k-points may change the gradient by up to a quarter, or by 0.04 × 10²¹ V/m² where it is small.", "Where the asymmetry is near 1, Vzz's sign and axis say little."]}, "run_times": {"this_property": ["r²SCAN single point with electric field gradients, 2 runs (64 atoms): 44 s (54 k-points) and 84 s (5×5×5 k-mesh) on 16 vCPUs (Intel Xeon)."]}}